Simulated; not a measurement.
{"material": "Ruddlesden–Popper Sr₂TiO₄ with 1 Ca for Sr in 4 formula units, stress-free", "wanted": "its permittivity, soft modes and gap, as a capacitor's dielectric", "series": ["Ruddlesden–Popper Sr₂TiO₄ with 1 M for Sr in 4 formula units, stress-free: M changes", "Ruddlesden–Popper Sr₂TiO₄ with n times 1 Ca for Sr, in the lowest arrangement found, stress-free: the share changes"], "method": "Plane-wave PAW DFT in VASP 6.6.1 (a patched build, r10), at 0 K and without spin, in a neutral periodic cell, Sr₇CaTi₄O₁₆. It has a cutoff of 600 eV, mostly the GW potentials, a correction for Pulay stress, and 8 k-points, moved a quarter of a step off Γ. The learned potential PET-MAD searched for distortions from 34 shaken starts, and PBEsol relaxed its lowest minimum. Each functional relaxed the atoms and the lattice itself, and went on downhill wherever a vibration at Γ was unstable, alone or with a strain, whose stiffness was taken from the learned potential. So only distortions with this cell's period were tried. Force constants are by central differences: along all 81 directions in PBEsol, and along the soft and polar ones (21 in r²SCAN+rVV10 and 23 in the LDA) in the others, with PBEsol's between the rest. Optical permittivities and Born charges are by perturbation theory, which VASP doesn't have for meta-GGAs. So each permittivity that is labelled r²SCAN+rVV10 has that functional's structure and forces, but PBEsol's optical part and Born charges on that structure. For fields of 1 MV/cm, the atoms are relaxed at fixed strain under the field's forces on their zero-field Born charges, with the symmetry that the field leaves. Gaps are on a finer mesh through Γ. A hybrid's is for the r²SCAN+rVV10 structure, as PBEsol's gap there plus the hybrid's change from it on a coarse mesh. The dielectric-dependent hybrid is PBE0 with its share of exact exchange set to 1 over PBEsol's mean optical permittivity there.", "definitions": "Permittivities are relative and at fixed strain, for one domain with classical ions at 0 K, and have no part from moving walls, hopping defects or carriers. a, b and c are the conventional axes of the ideal Ruddlesden–Popper structure, as this cell deforms them. Where it shears them, values along a, b and c are along the three perpendicular directions that lie nearest to them. A mean is a third of the trace. A numerical range is for every force constant being 0.1 eV/Å² stiffer or softer, and a permittivity is given as over a value where a direction that carries a dipole is too flat to resolve. The permittivity between two fields is the change in electric displacement over the change in field, each applied to the relaxed cell. An axis's soft mode is the lowest transverse vibration that gives at least a tenth of the ions' permittivity along it, or else the one that gives most. Where several give about a tenth, a slight change in the forces can change which that is. A negative frequency is an imaginary one. A polar distortion is one that allows a polarisation which the ions on their ideal sites wouldn't, and may be only a dopant's off-centring. Shifts are from the nearest ideal sites, less the anions' mean shift. Their polarisation has no part from the electrons, and includes that of the atoms that move around a dopant or vacancy, which isn't ferroelectricity. Space groups hold within 0.012 Å, and coordinations are Hoppe's effective ones. A cell's framework is the bonds of the cations on Ti's sites, up to 1.3 times each one's mean length. The cell counts as its phase while it keeps most of the ideal framework's bonds, gains few others, and keeps roughly its shape, so it may be tilted, distorted, or rebuilt around a dopant.", "known_errors": ["Against measurements, where the first method is judged by marks that were set beforehand. In these checks alone, a cell with any polar distortion counts as having a 1/ε of 0, since none of the measured crystals is ferroelectric.", "1/ε of titanates and KTaO₃ at room temperature, in r²SCAN+rVV10, PBEsol and the LDA: 5 values are off by a mean 46%, 61% and 32%, or with signs −43%, −61% and −12% (mark 20%). That misses. Scored again afterwards, with each polar cell's own permittivity: 5 values are off by a mean 36%, 42% and 32%, or with signs −33%, −41% and −12%.", "1/ε of rutile, titanates and BaZrO₃ under 50 K, in r²SCAN+rVV10, PBEsol and the LDA: 6 values are off by a mean 32%, 49% and 31%, or with signs −27%, −49% and −2.7% (mark 20%). That misses.", "1/ε between undoped oxides or their axes, in r²SCAN+rVV10, PBEsol and the LDA: 20 changes are off by 23%, 24% and 26% of their mean size (mark 50%); the sign is right in 20, 20 and 20 of 20 (mark 80%). That passes. Scored again afterwards, with each polar cell's own permittivity: 20 changes are off by 24%, 26% and 26% of their mean size; the sign is right in 20, 19 and 20 of 20.", "1/ε with doping or alloying, in rutile, perovskites and MgO, where Al in rutile has only a sign, in r²SCAN+rVV10, PBEsol and the LDA: 7 changes are off by 132%, 122% and 136% of their mean size (mark 50%); the sign is right in 8, 5 and 7 of 10 (mark 80%). That misses. Scored again afterwards, with each polar cell's own permittivity: 7 changes are off by 62%, 72% and 63% of their mean size; the sign is right in 8, 6 and 7 of 10.", "Whether a crystal, alloy or strained film is ferroelectric when cold, in r²SCAN+rVV10, PBEsol and the LDA: it's right in 17, 15 and 17 of 19 (mark 80%). That passes.", "SrTiO₃'s permittivity between ±1 MV/cm at room temperature, from a fit that is probably extrapolated, and which of two directions in rutile a field lowers more, in r²SCAN+rVV10, PBEsol and the LDA: 1 value is off by 39%, 54% and 17%, or with signs 39%, 54% and 17% (mark 30%); the sign is right in 1, 1 and 1 of 1 (mark 100%). That misses.", "Undoped oxides' soft modes at room temperature, in r²SCAN+rVV10, PBEsol and the LDA: 11 values are off by a mean 17%, 27% and 15%, or with signs −14%, −27% and −9% (mark 15%). That misses.", "Undoped oxides' lattice constants at room temperature, in r²SCAN+rVV10, PBEsol and the LDA: 12 values are off by a mean 0.2%, 0.3% and 1.2%, or with signs −0.2%, −0.3% and −1.2% (mark 0.5%). That passes.", "Undoped oxides' optical permittivity, which for the first method is PBEsol's on its structure, in r²SCAN+rVV10, PBEsol and the LDA: 7 values are off by a mean 15%, 16% and 15%, or with signs 15%, 16% and 15% (mark 10%). That misses.", "Undoped oxides' gaps, mostly optical ones, in HSE06, the dielectric-dependent hybrid, r²SCAN+rVV10, PBEsol and the LDA: 18 values are off by a mean 8%, 6%, 29%, 42% and 40%, or with signs −2.6%, 3.0%, −29%, −42% and −40% (mark 10%); 11 changes are off by 38%, 20%, 38%, 48% and 43% of their mean size (mark 50%); the sign is right in 10, 11, 10, 9 and 10 of 11 (mark 80%). That passes.", "A ferroelectric cell's permittivity is that of one frozen domain. So a dopant or strain that makes it more polar can lower it here, and yet raise it at room temperature, by bringing the Curie point nearer. No such permittivity has a check against measurements.", "A finer k-mesh moved a soft mode's force constant by up to 0.1 eV/Å² in rutile, anatase and SrTiO₃, which is about 3% of a permittivity of 100, and 30% of one of 1,000. Equivalent axes can differ by as much. Four cases were repeated whole on finer meshes, which moved their gaps by under 1%.", "In the first 63 repeats in Quantum ESPRESSO, with other potentials, PBEsol's 1/ε differed by a median 3%. Soft crystals differed more: KTaO₃'s permittivity was about 330 here and 2,500 there, and BaO's 109 and 75.", "A doped cell is one arrangement, and not an average over them. So the arrangement, and the cell's shape, can decide the sign of a change, and of a trend with the share.", "The learned potential slightly favours polar forms. Of the first 135 cells that were searched again from another seed, two ended lower, by 1 and 4 meV per formula unit. "], "doubts": ["Some of these results are doubtful; see the notes after them."], "static_permittivity_along_a_b_c": {"r²SCAN+rVV10": [66.1, 73.6, 19.9], "PBEsol": [74.4, 84.5, 20.8], "LDA": [60.8, 66.0, 19.4]}, "mean_static_permittivity": {"r²SCAN+rVV10": 53.2, "PBEsol": 59.9, "LDA": 48.7}, "optical_permittivity_along_a_b_c": {"PBEsol on the r²SCAN+rVV10 structure": [5.13, 5.14, 4.83], "PBEsol": [5.12, 5.13, 4.83], "LDA": [5.14, 5.15, 4.85]}, "along b (the most polarisable axis in PBEsol)": {"static_permittivity's_numerical_range": {"r²SCAN+rVV10": [70.3, 77.4], "PBEsol": [80.4, 89.3], "LDA": [63.5, 68.8]}, "permittivity_between_fields_of_±1_MV_per_cm": {"r²SCAN+rVV10": 75.2, "PBEsol": 79.6, "LDA": 64.1}, "polarisation_gained_in_each_field_uC_per_cm2": {"r²SCAN+rVV10": [6.57, 6.57], "PBEsol": [6.96, 6.96], "LDA": [5.58, 5.58]}, "energy_stored_in_each_field_J_per_cm3": {"r²SCAN+rVV10": [3.36, 3.36], "PBEsol": [3.37, 3.37], "LDA": [2.74, 2.74]}}, "soft_mode_along_a_b_c_per_cm": {"r²SCAN+rVV10": [145, 133, 226], "PBEsol": [132, 130, 218], "LDA": [148, 144, 228]}, "its_share_of_the_ions'_permittivity": {"r²SCAN+rVV10": [0.29, 0.21, 0.19], "PBEsol": [0.13, 0.33, 0.21], "LDA": [0.3, 0.35, 0.21]}, "the_cell's_lowest_and_highest_optical_vibration_per_cm": {"PBEsol": [68, 818]}, "gap_eV": {"r²SCAN+rVV10": 2.41, "PBEsol": 1.99, "LDA": 1.99, "HSE06": 3.53, "dielectric-dependent hybrid": 3.8}, "dielectric-dependent_hybrid's_share_of_exact_exchange": 0.199, "space_group": {"r²SCAN+rVV10": "Cm, with a polar distortion", "PBEsol": "Cm, with a polar distortion", "LDA": "Cm, with a polar distortion"}, "a_b_c_A": {"r²SCAN+rVV10": [3.871, 3.869, 12.466], "PBEsol": [3.871, 3.868, 12.4], "LDA": [3.833, 3.831, 12.278]}, "angles_deg": {"r²SCAN+rVV10": [90.0, 90.1, 90.0], "PBEsol": [90.0, 90.1, 90.0], "LDA": [90.0, 90.1, 90.0]}, "volume_per_formula_unit_A3": {"r²SCAN+rVV10": 93.37, "PBEsol": 92.84, "LDA": 90.14}, "mean_polar_shift_of_Ti_along_a_b_c_A": {"r²SCAN+rVV10": [-0.022, 0.0, 0.006], "PBEsol": [-0.028, 0.0, 0.005], "LDA": [-0.024, 0.0, 0.005]}, "polarisation_of_the_ions'_shifts_by_formal_charges_uC_per_cm2": {"r²SCAN+rVV10": 3.6, "PBEsol": 4.6, "LDA": 4.2}, "mean_angle_at_the_anions_that_join_octahedra_deg": {"r²SCAN+rVV10": 178.5, "PBEsol": 177.5, "LDA": 177.2}, "what_explains_them_in_r²SCAN+rVV10": {"by_element": {"Sr": {"mean_bond_A": 2.652, "shortest_bond_A": 2.416, "coordination": 8.6, "largest_shift_A": 0.06, "mean_PBEsol_born_charge_along_a_b_c_e": [2.37, 2.37, 2.72]}, "Ca": {"mean_bond_A": 2.559, "shortest_bond_A": 2.379, "coordination": 7.6, "largest_shift_A": 0.15, "mean_PBEsol_born_charge_along_a_b_c_e": [2.36, 2.38, 2.68]}, "Ti": {"mean_bond_A": 1.949, "shortest_bond_A": 1.906, "coordination": 6.0, "largest_shift_A": 0.05, "mean_PBEsol_born_charge_along_a_b_c_e": [6.98, 7.01, 5.16]}, "O": {"largest_shift_A": 0.15, "mean_PBEsol_born_charge_along_a_b_c_e": [-2.93, -2.94, -2.65]}}, "framework's_bonds": {"ideal": 24, "lost": 0, "new": 0}, "valence_edge": {"over_the_mean_potential_at_the_oxygen_cores_eV": 121.85, "elements'_shares": {"O": 0.97}}, "conduction_edge": {"over_the_mean_potential_at_the_oxygen_cores_eV": 124.26, "elements'_shares": {"Ti": 0.95}}}, "changes": {"from": "Ruddlesden–Popper Sr₂TiO₄, stress-free", "1000 over the mean static permittivity": {"r²SCAN+rVV10": 0.0, "PBEsol": 1.3, "LDA": 1.0, "methods_agree_on_the_sign": "too close to tell"}, "the permittivity between fields of ±1 MV/cm along the most polarisable axis": {"r²SCAN+rVV10": 7.8, "PBEsol": -2.5, "LDA": -1.7, "methods_agree_on_the_sign": "no"}, "the gap, in eV": {"r²SCAN+rVV10": -0.02, "PBEsol": -0.01, "LDA": 0.0, "HSE06": -0.02, "dielectric-dependent hybrid": -0.02, "methods_agree_on_the_sign": "too close to tell"}}, "r²SCAN+rVV10_structure": {"cell_A": [[3.871, 3.869, -0.003], [3.871, -3.869, -0.003], [0.01, 0.0, -12.466]], "fractional_positions": {"Sr": "0.0004 0.5004 0.1443; 0.4982 0.9982 0.1445; 0.5004 0.0004 0.8535; 0.9999 0.9988 0.6473; 0.0000 0.0002 0.3548; 0.4988 0.4999 0.6473; 0.5002 0.5000 0.3548", "Ca": "0.9827 0.4827 0.8560", "Ti": "0.9998 0.4998 0.5020; 0.4998 0.9998 0.5014; 0.9979 0.9974 0.9973; 0.4974 0.4979 0.9973", "O": "0.0029 0.5029 0.6655; 0.9977 0.4977 0.3431; 0.2492 0.2501 0.5016; 0.0092 0.9956 0.1572; 0.9934 0.0250 0.8407; 0.4966 0.9966 0.6588; 0.5031 0.0031 0.3419; 0.2514 0.2515 0.9971; 0.2494 0.7494 0.5000; 0.2463 0.7463 0.9908; 0.7502 0.2502 0.5032; 0.7501 0.7492 0.5016; 0.4956 0.5092 0.1572; 0.5250 0.4934 0.8407; 0.7515 0.7514 0.9971; 0.7527 0.2527 0.0029"}}, "notes_on_the_results": {"doubts": ["In r²SCAN+rVV10, PBEsol and the LDA the cell is polar, so its permittivity may be a frozen ferroelectric's, and far from that at room temperature."]}, "run_times": ["a search with the learned potential PET-MAD (28 atoms): 73 s on 16 vCPUs (AMD EPYC).", "PBEsol relaxation in VASP, 2 runs (28 atoms): 169 to 442 s each on 16 vCPUs (AMD EPYC, Intel Xeon).", "PBEsol forces on displaced atoms in VASP, 6 runs (28 atoms): 1,418 to 2,000 s each on 16 vCPUs (AMD EPYC).", "r²SCAN+rVV10 relaxation in VASP, 2 runs (28 atoms): 705 to 1,411 s each on 16 vCPUs (AMD EPYC).", "PBEsol permittivity and Born charges by perturbation theory in VASP, 2 runs (28 atoms): 993 to 1,049 s each on 16 vCPUs (AMD EPYC).", "r²SCAN+rVV10 forces on displaced atoms in VASP, 6 runs (28 atoms): 681 to 1,374 s each on 16 vCPUs (AMD EPYC, Intel Xeon).", "r²SCAN+rVV10 relaxation under constant forces in VASP, 2 runs (28 atoms): 1,147 to 1,270 s each on 16 vCPUs (AMD EPYC).", "r²SCAN+rVV10 levels on a fine mesh in VASP (28 atoms): 531 s on 16 vCPUs (Intel Xeon).", "PBEsol relaxation under constant forces in VASP (28 atoms): 272 s on 16 vCPUs (AMD EPYC).", "PBEsol levels on a fine mesh in VASP, 2 runs (28 atoms): 266 to 326 s each on 16 vCPUs (AMD EPYC).", "LDA relaxation in VASP (28 atoms): 272 s on 16 vCPUs (AMD EPYC).", "LDA forces on displaced atoms in VASP, 5 runs (28 atoms): 165 to 867 s each on 16 vCPUs (AMD EPYC, Intel Xeon).", "LDA permittivity and Born charges by perturbation theory in VASP (28 atoms): 909 s on 16 vCPUs (AMD EPYC).", "LDA relaxation under constant forces in VASP (28 atoms): 302 s on 16 vCPUs (AMD EPYC).", "LDA levels on a fine mesh in VASP (28 atoms): 344 s on 16 vCPUs (AMD EPYC).", "HSE06 single point in VASP (28 atoms): 1,250 s on 32 vCPUs (AMD EPYC).", "dielectric-dependent hybrid single point in VASP (28 atoms): 1,093 s on 32 vCPUs (AMD EPYC)."]}